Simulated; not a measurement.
{"formula": "Ba2Au3SnSb4", "space_group": "P-4m2", "property": "relaxed structure and formation energy", "method": {"name": "r²SCAN+rVV10", "program": "dft"}, "notes": ["A learned potential took the relaxation's first steps, and DFT finished it. No distortion of lower symmetry was looked for, except any that an order of spins or orbitals brings, so the crystal may be unstable against one.", "The values with spin–orbit coupling rest on a further run, with no atom moved. All the others leave it out.", "The hull is built from a list of measured and predicted phases of these elements, in the same method. Most of those were relaxed by a learned potential and then loosely by DFT, which in a few left the potential's cell as it was.", "In our tests the cohesive energies of 22 transition metals missed by 0.4 eV per atom on average, and a compound carries its elements' errors in proportion.", "The states at the Fermi level are averaged over about 0.1 eV.", "A label such as Au1 counts that element's sites, in the structure's order.", "The formation energy is relative to bcc Ba, fcc Au, grey Sn and rhombohedral Sb.", "Our list of phases has no other structure of this formula, so none was compared."], "structure": {"cell": {"a": 5.116, "c": 10.628}, "sites": [["Ba", "2g", 0, 0.5, 0.2549], ["Au", "1a", 0, 0, 0], ["Au", "2g", 0, 0.5, 0.6131], ["Sn", "1b", 0.5, 0.5, 0], ["Sb", "1c", 0.5, 0.5, 0.5], ["Sb", "1d", 0, 0, 0.5], ["Sb", "2g", 0, 0.5, 0.8707]], "relaxed_in": "r²SCAN+rVV10", "before_relaxation": {"source": "a calculated one from the Alexandria database", "space_group": "P-4m2", "cell": {"a": 5.169, "c": 10.868}, "sites": [["Ba", "2g", 0, 0.5, 0.2537], ["Au", "1a", 0, 0, 0], ["Au", "2g", 0, 0.5, 0.6153], ["Sn", "1b", 0.5, 0.5, 0], ["Sb", "1c", 0.5, 0.5, 0.5], ["Sb", "1d", 0, 0, 0.5], ["Sb", "2g", 0, 0.5, 0.8706]]}}, "values": {"formation_energy_eV_per_atom": -0.585, "energy_above_hull_meV_per_atom": 87, "cohesive_energy_eV_per_atom": 3.64, "band_gap_eV": 0.0, "states_at_fermi_level_per_eV_per_atom": 0.26, "unenhanced_sommerfeld_coefficient_mJ_per_K2_per_mol_of_atoms": 0.62, "density_g_per_cm3": 8.78, "volume_Å3_per_atom": 27.81, "magnetic_order": "none", "formation_energy_with_spin_orbit_eV_per_atom": -0.586, "band_gap_with_spin_orbit_eV": 0.0, "states_at_fermi_level_with_spin_orbit_per_eV_per_atom": 0.28, "dimensions_of_bonding": 3, "is_polar": false, "nearest_neighbours_Å": {"Au–Sb": 2.74, "Sn–Sb": 2.9, "Ba–Sb": 3.65}, "neighbours": {"Ba": "8 Sb (4 at 3.65 and 4 at 3.86 Å), 7 Au (2 at 3.73, 1 at 3.81 and 4 at 3.88 Å) and 2 Sn at 3.73 Å [1 more Sb at 4.08 Å]", "Au1": "4 Sb at 2.90 Å, 4 Sn at 3.62 Å and 4 Ba at 3.73 Å", "Au2": "5 Sb (1 at 2.74 and 4 at 2.83 Å) and 5 Ba (1 at 3.81 and 4 at 3.88 Å)", "Sn": "4 Sb at 2.90 Å, 4 Au at 3.62 Å and 4 Ba at 3.73 Å", "Sb1 and Sb2": "4 Au at 2.83 Å, 4 Sb at 3.62 Å and 4 Ba at 3.65 Å", "Sb3": "3 Au (1 at 2.74 and 2 at 2.90 Å), 2 Sn at 2.90 Å and 4 Ba at 3.86 Å [1 more Ba at 4.08 Å]"}, "lowest_mixture_of_other_formulas": [{"formula": "BaAuSb", "space_group": "P6_3/mmc", "share_of_atoms": 0.6, "formation_energy_eV_per_atom": -1.061, "structure_is_from": "the Materials Project"}, {"formula": "AuSnSb", "space_group": "Pbca", "share_of_atoms": 0.3, "formation_energy_eV_per_atom": -0.118, "structure_is_by_analogy": true}, {"formula": "Sb", "share_of_atoms": 0.1}], "energy_above_that_mixture_meV_per_atom": 87}, "notes_on_the_results": {"notes": ["No lower state came from starting with parallel spins."], "on_the_method": {"known_error": "On compounds with a large volume per atom in our tests, it missed measured formation enthalpies by 0.06 eV per atom and volumes by 1.7% on average. Its competing phases and elements may have used any of our builds. Put on one zero, their energies agreed within 0.13 meV per atom in nine of ten, but about one magnetic run in fifty ended in another state."}}, "run_times": {"relaxation_and_ground_state": ["The learned potential PET-MAD, first guess at the structure, which DFT may not use (10 atoms): 13 s on 4 vCPUs (AMD EPYC).", "r²SCAN+rVV10 single point, 5 runs (10 atoms): from 23 s (128 k-points, light settings) to 46 s (128 k-points, spin-polarised, light settings) on 4 vCPUs (Intel Xeon), summing to 2.9 min.", "r²SCAN+rVV10 relaxation (10 atoms, 128 k-points, 5 steps): 16 s on 16 vCPUs (Intel Xeon).", "r²SCAN+rVV10 single point with band energies (10 atoms, 192 k-points, bands at 108 k-points): 30 s on 16 vCPUs (Intel Xeon).", "r²SCAN+rVV10 single point with density of states (10 atoms, 64 k-points, 512-point k-mesh for the density of states): 17 s on 16 vCPUs (Intel Xeon).", "r²SCAN+rVV10+SOC single point with density of states (10 atoms, 64 k-points, 512-point k-mesh for the density of states): 20 s on 16 vCPUs (AMD EPYC).", "Together these used 34 vCPU-minutes."]}}